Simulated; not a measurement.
{"formula": "V2CoRh6", "space_group": "Fmmm", "property": "relaxed structure and formation energy", "method": {"name": "r²SCAN", "program": "dft", "known_error": "On magnetic metals in our tests, it missed measured formation enthalpies by 0.08 eV per atom and volumes by 2% on average. Its competing phases and elements may have used any of our builds. Put on one zero, their energies agreed within 0.13 meV per atom in nine of ten, but about one magnetic run in fifty ended in another state."}, "notes": ["A learned potential took the relaxation's first steps, and DFT finished it. No distortion of lower symmetry was looked for, except any that an order of spins or orbitals brings, so the crystal may be unstable against one.", "The hull is built from a list of measured and predicted phases of these elements, in the same method. Most of those were relaxed by a learned potential and then loosely by DFT, which in a few left the potential's cell as it was.", "In our tests the cohesive energies of 22 transition metals missed by 0.4 eV per atom on average, and a compound carries its elements' errors in proportion.", "The states at the Fermi level are averaged over about 0.1 eV.", "A label such as Rh1 counts that element's sites, in the structure's order.", "The formation energy is relative to bcc V, ferromagnetic fcc Co (lower in r²SCAN than its usual form) and fcc Rh.", "Our list of phases has no other structure of this formula, so none was compared.", "r²SCAN puts the magnetic metals Cr, Fe and Co too low in energy beside many of their compounds, so one that has been made can seem unstable, most of all where that element is among its competing phases. In our tests, the formation energies of CoSb, Co₂P, Zr₂Co, HfCo₂, FeGe, FeSi and Cr₃Si lay about 0.1 to 0.2 eV per atom above measured ones, but those of Pt's alloys with Cr or Fe (CrPt₃, FePt, FePt₃ and Fe₃Pt) lay about as far below.", "r²SCAN can give a metal moments that are too large, or that the real one lacks, and can choose the wrong order."], "values": {"formation_energy_eV_per_atom": -0.288, "energy_above_hull_meV_per_atom": 89, "cohesive_energy_eV_per_atom": 5.48, "band_gap_eV": 0.0, "states_at_fermi_level_per_eV_per_atom": 0.7, "unenhanced_sommerfeld_coefficient_mJ_per_K2_per_mol_of_atoms": 1.66, "density_g_per_cm3": 10.83, "volume_Å3_per_atom": 13.26, "magnetic_order": "ferrimagnetic", "kind_of_order_is_decided_in_this_method": true, "net_moment_μB_per_formula_unit": 1.2, "dimensions_of_bonding": 3, "is_polar": false, "nearest_neighbours_Å": {"V–Rh": 2.49, "Co–Rh": 2.57}, "neighbours": {"V": "8 Rh (2 at 2.49, 4 at 2.55 and 2 at 2.65 Å), 2 Co at 2.60 Å and 2 V at 2.93 Å [cuboctahedron]", "Co": "8 Rh (4 at 2.57 and 4 at 2.59 Å) and 4 V at 2.60 Å [cuboctahedron]", "Rh1": "2 V at 2.49 Å, 2 Co at 2.59 Å and 8 Rh (2 at 2.71, 4 at 2.72 and 2 at 2.79 Å) [cuboctahedron]", "Rh2": "3 V (2 at 2.55 and 1 at 2.65 Å), 1 Co at 2.57 Å and 8 Rh at 2.67 to 2.82 Å [cuboctahedron]"}, "shortest_distances_of_other_pairs_Å": {"Co–Co": 3.81}, "lowest_mixture_of_other_formulas": [{"formula": "VRh3", "space_group": "P6_3/mmc", "share_of_atoms": 0.889, "formation_energy_eV_per_atom": -0.424, "structure_is_from": "the Materials Project"}, {"formula": "Co", "share_of_atoms": 0.111}], "energy_above_that_mixture_meV_per_atom": 89}, "structure": {"cell": {"a": 3.815, "b": 10.883, "c": 11.502}, "sites": [["V", "8i", 0, 0, 0.3464], ["Co", "4a", 0, 0, 0], ["Rh", "8h", 0, 0.3384, 0], ["Rh", "16m", 0, 0.1548, 0.1687]], "relaxed_in": "r²SCAN", "before_relaxation": {"source": "a calculated one from the Alexandria database", "space_group": "Fmmm", "cell": {"a": 3.837, "b": 11.009, "c": 11.57}, "sites": [["V", "8i", 0, 0, 0.3466], ["Co", "4a", 0, 0, 0], ["Rh", "8h", 0, 0.3386, 0], ["Rh", "16m", 0, 0.1549, 0.1685]]}}, "notes_on_the_results": {"notes": ["The VRh₃ in the mixture lies 9 meV per atom below a measured form, which is in space group Pm-3m (COD 1523066)."]}, "run_times": {"relaxation_and_ground_state": ["The learned potential PET-OMat, first guess at the structure, which DFT may not use (9 atoms): 10 s on 4 vCPUs (AMD EPYC).", "r²SCAN single point, 2 runs (9 atoms, spin-polarised): 35 s (81 k-points) and 77 s (324 k-points, light settings) on 4 vCPUs (Intel Xeon).", "r²SCAN relaxation, 4 runs (spin-polarised): from 20 s (18 atoms, 160 k-points, 4 steps) to 2.1 min (36 atoms, 324 k-points, 3 steps) on 16 vCPUs, summing to 4.3 min.", "r²SCAN single point, 4 runs (9 atoms, light settings): from 11 s (324 k-points) to 25 s (320 k-points, spin-polarised) on 4 vCPUs, summing to 80 s.", "r²SCAN single point, 9 runs (spin-polarised): from 13 s (18 atoms, 162 k-points, light settings) to 1.8 min (36 atoms, 324 k-points) on 16 vCPUs, summing to 4.7 min.", "r²SCAN single point with band energies (9 atoms, 1,296 k-points, bands at 373 k-points, spin-polarised): 45 s on 16 vCPUs (AMD EPYC).", "Together these used 2.8 vCPU-hours."]}}